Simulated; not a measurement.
{"material": "amorphous SiO₂/largely crystalline HfO₂ with an oxide layer of 50% Ga and 50% V", "family": "dipole layers between amorphous silica and largely crystalline hafnia", "design": {"dopant": "V", "codopant": "Ga", "share": 50}, "added_cations_1e14_per_cm2": {"Ga": 3.63, "V": 3.63}, "method": "Learned potentials made this structure. NEP89 quenched the two films, and PET-MAD relaxed them, and then, with every mass set to 25 u, melted the middle of the stack at 5000 K, held it at 3200 K for 4.5 ps, cooled it to 1400 K in 9 ps and then to 100 K, and relaxed it. r²SCAN at 500 eV (PAW, Γ point, dipole correction) then relaxed it for up to 12 steps, towards 0.12 eV/Å. Atoms tagged 0 stayed where the potentials put them, and those tagged 2 moved as one body. The undoped stacks' and crystalline oxides' values were calculated beforehand in the DFT code, with the same PAW files. A threshold shift is the vacuum step of a blank, which is the same stack with a layer of HfO₂, less this stack's.", "check_against_measurements": "This method missed its check: for six elements, differences between mean shifts were 0.32 V off, where 0.25 was allowed and predicting no change gives 0.44. That supports a large change's direction, and not its size. The other quantities are unchecked. No measured shift was compared for Ga. No measured shift was compared for V.", "limits": "There is no silicon channel, gate metal or fixed charge, and the layer was put at the interface by hand. The potentials have no explicit long-range electrostatics. PET-MAD's energies favour large dipoles more than r²SCAN's do, so it probably exaggerates differences between layers. The slab's free faces can set its gap. The melt's height is fixed by an assumed volume for each oxide, which the added thickness mostly repeats.", "note": "This is one small glass. Its step scatters from glass to glass by 0.6 to 1.2 V, depending on the layer, so only the mean of many is a prediction. A state's shares are as the DFT code divides it among the atoms, and another division would give other shares.", "zero_of_the_shifts": "The blank only adds HfO₂ to HfO₂, which should shift nothing, yet its vacuum step lies 0.26 ± 0.05 V from that of the stack with no layer, for an unknown cause. So the zero of these shifts is unsure by about that much, and those from the blank were mostly more negative than the measured ones. This layer's mean shift is negative from the blank and positive from the stack with no layer, so the calculation doesn't show which way it moves a threshold.", "threshold_shift_of_all_cells_V": {"mean": -0.063, "standard_error": 0.073, "cells": 124, "mean_from_the_stack_with_no_layer": 0.216}, "r2SCAN": {"vacuum_step_hafnia_less_silica_eV": -1.733, "slab_gap_eV": 1.734, "highest_filled_state_shares": {"O": 0.94, "Si": 0.0, "Hf": 0.04, "V": 0.0, "Ga": 0.02}, "lowest_empty_state_shares": {"O": 0.25, "Si": 0.0, "Hf": 0.02, "V": 0.73, "Ga": 0.0}, "threshold_shift_V": 0.189, "largest_force_left_eV_per_angstrom": 0.096, "dopants": {"Ga": {"effective_coordination_number": 4.04, "oxygen_bond_angstrom": 1.854, "share_of_its_oxygens_on_Si": 0.36, "share_of_its_oxygens_on_Hf": 0.43}, "V": {"effective_coordination_number": 3.81, "oxygen_bond_angstrom": 1.731, "share_of_its_oxygens_on_Si": 0.31, "share_of_its_oxygens_on_Hf": 0.44}}, "Si_O_Si_bridges": 41, "oxygens_on_one_Si": 14, "O_O_bonds": 0}, "structure_from_the_learned_potentials": {"cell_angstrom": [10.5, 10.5, 29.0], "elements": "O Si Si Si O O O Si O O O O O O O Si O O Si Si O O Si O O Si O O Si O Si O Si O Si O O O Si O O O O O Si Si O O O Si O O O O Si O O Si O O O O O Si O Si O Si Si Si O O O O O Hf O Hf O O Hf Hf Hf Hf Hf O O O Hf O O O O Hf O Hf O O O O O O O O O O O O O Hf O Hf Hf O Hf Hf O O O O Hf Hf O O O Hf O O Hf O Hf Hf Hf O O O Hf O O O O Hf O O V Ga O O V O O O V O O O Ga O V O O O O O Ga O Ga O", "tags": "111010100110101011000100100011101000011111101111011010101000010100111010111121111111212121222221221212221222122122211111211122211122221122122121111111111111111111111111", "positions_angstrom": [[2.565, 9.167, 15.093], [6.948, 9.837, 10.145], [1.831, 5.657, 13.884], [6.634, 8.382, 7.301], [4.336, 2.058, 14.1], [3.826, 2.789, 8.616], [6.273, 6.155, 11.064], [9.465, 2.589, 8.068], [0.504, 2.255, 7.605], [2.425, 4.601, 17.876], [0.642, 5.613, 9.91], [0.215, 10.23, 7.562], [0.31, 6.143, 14.253], [9.564, 5.928, 5.881], [6.8, 0.981, 10.158], [0.152, 10.073, 5.927], [0.765, 3.228, 10.888], [7.515, 3.666, 10.767], [8.408, 1.641, 5.632], [4.251, 2.934, 7.076], [5.741, 6.997, 7.303], [4.567, 8.749, 17.578], [5.97, 5.375, 7.223], [7.142, 5.053, 6.16], [9.68, 9.672, 12.855], [5.689, 0.572, 5.894], [8.088, 7.968, 6.757], [10.138, 7.206, 8.192], [1.411, 1.745, 11.045], [1.707, 5.202, 12.36], [7.143, 5.118, 10.103], [8.391, 1.663, 7.266], [3.801, 3.141, 10.22], [6.766, 9.087, 8.743], [2.854, 0.858, 5.939], [1.548, 0.157, 5.267], [4.211, 0.313, 5.224], [1.112, 0.783, 9.779], [9.949, 6.654, 9.702], [5.475, 4.586, 14.144], [5.055, 3.369, 11.203], [8.472, 9.558, 10.568], [2.96, 4.532, 10.215], [4.683, 4.481, 6.777], [9.086, 8.644, 11.749], [6.355, 7.561, 11.928], [5.981, 8.959, 11.146], [9.177, 2.2, 9.561], [3.076, 2.492, 6.014], [7.954, 2.1, 10.599], [8.496, 5.96, 9.824], [6.43, 4.784, 8.659], [10.13, 7.698, 10.95], [9.149, 4.119, 7.672], [10.258, 2.637, 16.687], [2.651, 0.53, 7.55], [5.286, 7.511, 13.186], [9.586, 7.378, 6.658], [9.504, 0.503, 5.233], [8.792, 3.213, 5.233], [6.974, 1.133, 5.043], [3.007, 1.954, 11.021], [6.045, 9.573, 6.388], [4.987, 0.862, 14.948], [5.433, 1.809, 6.93], [8.686, 4.574, 6.178], [0.815, 1.124, 12.404], [9.785, 0.804, 12.836], [1.497, 4.672, 10.859], [1.196, 0.878, 8.183], [8.714, 1.44, 11.832], [10.424, 8.464, 5.761], [6.811, 2.765, 18.407], [8.483, 7.904, 20.301], [8.307, 5.238, 20.049], [8.456, 6.68, 18.536], [10.182, 1.274, 22.142], [3.088, 3.924, 19.736], [6.726, 0.302, 18.216], [4.793, 3.278, 16.904], [5.122, 1.563, 18.363], [10.077, 4.108, 19.887], [10.098, 9.242, 19.904], [6.593, 9.38, 19.751], [6.682, 5.053, 23.53], [10.439, 0.483, 18.703], [4.933, 9.005, 23.895], [4.758, 10.491, 19.749], [4.933, 7.637, 22.424], [4.763, 5.184, 19.545], [3.178, 3.803, 21.944], [6.682, 6.521, 22.136], [10.185, 3.803, 21.947], [10.181, 5.052, 23.533], [3.18, 1.274, 22.139], [8.408, 1.446, 18.632], [4.929, 3.756, 23.895], [1.434, 9.002, 23.896], [6.776, 5.382, 17.971], [10.181, 6.522, 22.14], [3.14, 7.172, 18.692], [1.434, 3.755, 23.907], [1.431, 0.945, 23.957], [8.432, 0.948, 23.956], [6.548, 1.058, 15.424], [8.428, 6.2, 23.954], [6.689, 3.801, 21.947], [4.933, 0.946, 23.949], [8.512, 2.652, 20.318], [4.932, 2.387, 22.423], [6.689, 9.05, 21.941], [2.816, 3.337, 16.429], [1.431, 7.637, 22.422], [1.431, 6.198, 23.954], [8.432, 7.639, 22.422], [1.264, 6.57, 18.661], [1.127, 6.644, 16.596], [7.56, 3.664, 15.62], [1.41, 5.144, 20.155], [1.376, 7.998, 20.274], [10.182, 10.299, 23.528], [3.301, 8.983, 19.757], [1.68, 0.028, 20.435], [1.344, 2.566, 20.235], [3.184, 6.523, 22.14], [6.684, 10.302, 23.526], [10.184, 9.051, 21.94], [10.14, 7.974, 18.388], [6.554, 4.176, 19.802], [5.039, 7.933, 20.25], [1.431, 2.39, 22.431], [8.434, 2.391, 22.429], [3.181, 10.298, 23.526], [8.437, 3.757, 23.906], [6.858, 7.952, 18.335], [3.016, 6.824, 13.975], [3.181, 5.051, 23.531], [6.686, 1.273, 22.137], [1.248, 2.047, 16.462], [4.934, 6.199, 23.957], [8.435, 9.005, 23.897], [5.106, 6.871, 18.159], [3.181, 9.05, 21.939], [8.958, 1.648, 16.596], [1.538, 1.026, 19.123], [5.292, 3.186, 12.983], [4.878, 9.939, 14.182], [3.026, 2.12, 18.503], [7.775, 2.168, 14.829], [4.932, 2.714, 20.191], [10.046, 2.905, 18.292], [9.378, 1.558, 14.212], [10.293, 5.86, 15.926], [7.004, 2.478, 13.369], [7.899, 7.742, 12.424], [8.853, 6.597, 16.333], [6.081, 4.506, 16.334], [10.238, 4.073, 15.926], [3.576, 8.765, 13.736], [2.844, 9.255, 12.446], [8.393, 10.406, 20.009], [10.085, 5.417, 18.304], [5.081, 6.159, 16.188], [2.439, 4.504, 14.857], [4.73, 6.17, 14.364], [4.179, 0.796, 16.4], [3.31, 9.651, 16.676], [2.344, 10.076, 18.185]]}, "structure_after_r2SCAN": {"cell_angstrom": [10.5, 10.5, 29.0], "elements": "O Si Si Si O O O Si O O O O O O O Si O O Si Si O O Si O O Si O O Si O Si O Si O Si O O O Si O O O O O Si Si O O O Si O O O O Si O O Si O O O O O Si O Si O Si Si Si O O O O O Hf O Hf O O Hf Hf Hf Hf Hf O O O Hf O O O O Hf O Hf O O O O O O O O O O O O O Hf O Hf Hf O Hf Hf O O O O Hf Hf O O O Hf O O Hf O Hf Hf Hf O O O Hf O O O O Hf O O V Ga O O V O O O V O O O Ga O V O O O O O Ga O Ga O", "tags": "111010100110101011000100100011101000011111101111011010101000010100111010111121111111212121222221221212221222122122211111211122211122221122122121111111111111111111111111", "positions_angstrom": [[2.505, 9.136, 15.023], [6.963, 9.798, 10.157], [1.833, 5.568, 13.881], [6.634, 8.382, 7.301], [4.357, 1.952, 14.053], [3.826, 2.789, 8.616], [6.278, 6.106, 11.059], [9.465, 2.589, 8.068], [0.504, 2.255, 7.605], [2.441, 4.465, 17.814], [0.625, 5.531, 9.883], [0.215, 10.23, 7.562], [0.297, 6.018, 14.242], [9.564, 5.928, 5.881], [6.834, 0.943, 10.203], [0.152, 10.073, 5.927], [0.792, 3.188, 10.957], [7.541, 3.637, 10.77], [8.408, 1.641, 5.632], [4.251, 2.934, 7.076], [5.741, 6.997, 7.303], [4.555, 8.624, 17.493], [5.97, 5.375, 7.223], [7.142, 5.053, 6.16], [9.716, 9.588, 12.838], [5.689, 0.572, 5.894], [8.088, 7.968, 6.757], [10.138, 7.206, 8.192], [1.443, 1.704, 11.061], [1.738, 5.226, 12.33], [7.157, 5.084, 10.098], [8.391, 1.663, 7.266], [3.819, 3.111, 10.216], [6.766, 9.087, 8.743], [2.854, 0.858, 5.939], [1.548, 0.157, 5.267], [4.211, 0.313, 5.224], [1.121, 0.777, 9.778], [9.96, 6.608, 9.683], [5.486, 4.488, 14.122], [5.083, 3.331, 11.184], [8.485, 9.486, 10.566], [2.968, 4.492, 10.218], [4.683, 4.481, 6.777], [9.102, 8.567, 11.737], [6.363, 7.507, 11.919], [5.999, 8.914, 11.156], [9.197, 2.191, 9.557], [3.076, 2.492, 6.014], [7.991, 2.068, 10.607], [8.498, 5.94, 9.815], [6.43, 4.784, 8.659], [10.157, 7.629, 10.948], [9.149, 4.119, 7.672], [10.25, 2.498, 16.647], [2.651, 0.53, 7.55], [5.272, 7.42, 13.15], [9.586, 7.378, 6.658], [9.504, 0.503, 5.233], [8.792, 3.213, 5.233], [6.974, 1.133, 5.043], [3.038, 1.916, 11.02], [6.045, 9.573, 6.388], [4.988, 0.743, 14.898], [5.433, 1.809, 6.93], [8.686, 4.574, 6.178], [0.874, 1.044, 12.416], [9.836, 0.716, 12.814], [1.507, 4.637, 10.856], [1.196, 0.878, 8.183], [8.805, 1.392, 11.802], [10.424, 8.464, 5.761], [6.813, 2.629, 18.358], [8.49, 7.783, 20.245], [8.302, 5.114, 19.991], [8.451, 6.556, 18.481], [10.183, 1.162, 22.084], [3.092, 3.802, 19.678], [6.724, 0.166, 18.165], [4.795, 3.159, 16.857], [5.126, 1.433, 18.297], [10.073, 3.988, 19.832], [10.099, 9.119, 19.844], [6.586, 9.256, 19.695], [6.683, 4.941, 23.473], [10.436, 0.349, 18.649], [4.934, 8.893, 23.837], [4.75, 10.364, 19.682], [4.934, 7.525, 22.367], [4.756, 5.064, 19.491], [3.178, 3.69, 21.887], [6.682, 6.408, 22.078], [10.186, 3.69, 21.89], [10.182, 4.939, 23.476], [3.181, 1.161, 22.082], [8.403, 1.317, 18.589], [4.93, 3.643, 23.838], [1.435, 8.889, 23.839], [6.77, 5.244, 17.912], [10.182, 6.409, 22.082], [3.135, 7.063, 18.634], [1.435, 3.642, 23.85], [1.432, 0.832, 23.899], [8.432, 0.836, 23.898], [6.549, 0.928, 15.371], [8.429, 6.087, 23.896], [6.69, 3.688, 21.89], [4.934, 0.834, 23.891], [8.508, 2.534, 20.266], [4.933, 2.274, 22.366], [6.69, 8.938, 21.884], [2.822, 3.195, 16.377], [1.432, 7.524, 22.364], [1.432, 6.086, 23.897], [8.433, 7.526, 22.365], [1.27, 6.449, 18.612], [1.136, 6.502, 16.552], [7.56, 3.525, 15.59], [1.419, 5.015, 20.099], [1.373, 7.878, 20.222], [10.183, 10.186, 23.47], [3.296, 8.869, 19.704], [1.68, -0.088, 20.385], [1.343, 2.432, 20.173], [3.184, 6.41, 22.082], [6.685, 10.189, 23.469], [10.185, 8.938, 21.883], [10.14, 7.846, 18.337], [6.548, 4.048, 19.741], [5.029, 7.824, 20.193], [1.432, 2.277, 22.373], [8.435, 2.278, 22.371], [3.182, 10.186, 23.469], [8.438, 3.644, 23.848], [6.846, 7.818, 18.295], [3.012, 6.734, 14.033], [3.182, 4.938, 23.474], [6.686, 1.16, 22.079], [1.244, 1.91, 16.456], [4.934, 6.086, 23.9], [8.436, 8.892, 23.84], [5.095, 6.753, 18.092], [3.182, 8.938, 21.882], [8.946, 1.517, 16.558], [1.54, 0.901, 19.064], [5.321, 3.091, 12.957], [4.857, 9.811, 14.163], [3.035, 1.988, 18.461], [7.786, 2.038, 14.788], [4.936, 2.595, 20.137], [10.033, 2.779, 18.248], [9.392, 1.433, 14.199], [10.284, 5.718, 15.909], [7.024, 2.353, 13.322], [7.908, 7.681, 12.421], [8.844, 6.458, 16.299], [6.076, 4.384, 16.273], [10.226, 3.93, 15.876], [3.538, 8.658, 13.708], [2.833, 9.12, 12.393], [8.39, 10.278, 19.957], [10.09, 5.294, 18.254], [5.085, 6.044, 16.141], [2.42, 4.368, 14.809], [4.748, 6.081, 14.323], [4.17, 0.691, 16.345], [3.293, 9.541, 16.609], [2.338, 9.957, 18.127]]}, "run_times": ["melt and quench of 2 cells with the learned potential PET-MAD, 64 runs (168 atoms): 2,579 to 6,578 s each on 4 vCPUs (AMD EPYC, Intel Xeon).", "r²SCAN relaxation, 128 runs (168 atoms): 126 to 1,663 s each on 16 vCPUs (AMD EPYC, Intel Xeon).", "HSE06 single point, 4 runs (168 atoms): 616 to 1,709 s each on 16 vCPUs (AMD EPYC, Intel Xeon)."]}